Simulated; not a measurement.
{"subject": "A step of wet etching: the Si–O bond of Si(CH(CH₃)₂)(OH)₂–OSiH₃, attacked in water by HF₂⁻, with 3 further water molecules", "context": "The cluster is a free molecule that stands for one site of a low-k film or a silane's monolayer, with no lattice to hold it. The etchant is met in buffered and dilute HF. Clusters and etchants are crossed systematically, so this needn't be a workable etch, and one step's rate isn't a film's etch rate.", "cluster_smiles": "CC(C)[Si:1](O)(O)[O:2][SiH3]", "etchant_smiles": "[F-:3].F", "numbered_atoms": "1 is the centre, 2 leaves it, and 3 or an atom like it attacks. Protons on N, O, S and halogens are free to move, so the names are of the starting forms.", "total_charge": -1, "method": {"search": "A learned potential (OrbMol-v2), with a correction for the solvent that we fitted to DFT, searched at random for the complexes, intermediates and saddles, with protons passing directly or by way of the other molecules. It kept only paths on which the named etchant breaks the named bond, though a water may bind the centre too, and which leave the cluster's other bonds whole. So an attack by another of the molecules, on another bond or on a capping group may be faster. Most of that search ran on a quicker network that we taught to copy the potential, which then refined the lowest. All structures are closed shells, so no path by way of radicals, or of the solid's own electrons and holes, was searched.", "structures_and_vibrations": "B3LYP-D4 in PySCF, in a C-PCM continuum of water with SMD's radii (but at least 2 Å for metals), then converged the lowest candidates, followed each saddle downhill to both its ends by relaxations in short steps, and gave the vibrations, by differences of its forces. Its basis is def2-SVP on H to F, and def2-TZVP on heavier atoms without the main groups' f functions, with diffuse functions on N, chalcogens and halogens. Every structure, vibration and energy here is from DFT or beyond. ", "energies": "Final energies are single points by PySCF, in the def2-TZVPD basis with density fitting, in SMD's continuum of water at 25 °C, with SMD18's radii for Br and I and at least 2 Å for each metal. Elements past Kr have def2's scalar-relativistic core potentials, and there is no other relativity, no spin–orbit coupling and no counterpoise correction. The second continuum is C-PCM, with 1.2 times the van der Waals radii (1.32 Å for H, and at least 2.4 Å for metals) and no surface tensions. The values in a vacuum are on the same structures. There most ions with two or more negative charges don't bind their last electrons, which only the basis holds in. CCSD(T) is a composite estimate of its basis limit in a vacuum, with ωB97M-V's solvation energy added: Hartree–Fock in quadruple zeta, MP2's correlation extrapolated from triple and quadruple zeta (both by PySCF), and Psi4's DLPNO-CCSD(T) less its local MP2 in triple zeta, with its normal cut-offs, but for a tight one on pairs and looser ones on triples. The bases are jun-cc-pV(n+d)Z for H, B to F and Al to Cl, cc-pwCVnZ for the d block, and aug-cc-pwCVnZ less its highest diffuse shell for the heavier p block, with core potentials from Cu on. The d block's outer cores and the heavier p block's d shells are correlated, and other cores are frozen. On 14 small reactions of ours, the local approximation was 0.014 eV (0.6% of their mean size) from canonical CCSD(T) on average, and at most 0.04 eV (3%), and bound every complex a little too weakly.", "charges_and_bond_orders": "Charges, Wiberg's bond orders (both in intrinsic atomic orbitals) and frontier levels are ωB97M-V's in SMD. Atoms are numbered by their lines in that point's own structure, and angles are in degrees.", "free_energies": "A free energy adds to each method's energy the zero-point and thermal terms of a rigid rotor and harmonic oscillator, with Grimme's free-rotor entropy for soft modes, at 1 mol/L. Each state is the lowest arrangement that was found for it, with no symmetry number or entropy of conformers, so values are for one bond. Changes of conformer and of hydrogen bonds, the moves of protons away from an intermediate's centre or within the reactants' and products' complexes, and a metal's uptake of water are all taken to be fast.", "barriers_and_rates": "The barrier is the largest rise in free energy along the path, from the separate reactants, their complex, or any intermediate that is reached before that rise's top. B3LYP-D4, with estimated thermal terms, judges which minima off the path are so reached. But where such a minimum seemed deep enough to raise the barrier, and its way in lay within about 30 kJ/mol of that top, ωB97M-V at 25 °C settles it for all methods. Every method's barrier is along the path that is lowest by ωB97M-V, which needn't be its own lowest. Rates are Eyring's, with no tunnelling or recrossing. The continuum is that of pure water at 25 °C at every temperature, which is a rough stand-in for a hot or concentrated bath, and its own entropy is counted in the energy. Bringing molecules together costs a gas's entropy here, so a barrier from the separate reactants probably grows too fast with temperature, by roughly 15 kJ/mol in 100 K, and these rates give no reliable activation energy."}, "known_errors": "These calculations missed their check against measurements, in every method. On 31 measured rates of molecules in water, ωB97M-V's barriers are 13 kJ/mol (17%) off on average, which is over a hundredfold in rate. It orders 49 of 53 clearly different pairs of molecules' rates rightly, but its differences are about as far off as the measured ones are large. Against 19 etch rates of Si, Ge and their compounds, each taken as one site's barrier, it's 27 kJ/mol (30%) off, and orders only 16 of 21 clear pairs rightly, so it doesn't predict selectivities. Its 22 activation energies are 30 kJ/mol (51%) too low on average. No molecule tested an oxidation, fluoride's attack on Si, or any bond of Si or Ge but Si–O, and nothing tested HfO₂, ZrO₂, a low-k film or any III–V compound but AlN. For Si–O bonds, ωB97M-V's barriers are 13 kJ/mol (19%) too high on average for four methylsiloxanes with H₃O⁺ and OH⁻, but 30 (30%) too low against six etch rates of silica. In our own tests, three new searches in place of the one, with an earlier and less thorough way of following them up, moved 102 barriers by 4 kJ/mol (6%) on average, 13 of them by over 10, and by at most 26. Converging and vibrating the structures again in a triple-zeta basis on every atom moved 21 smaller cases' barriers by 1.2 kJ/mol (1.4%) on average, and by at most 4. The forces leave out the grid's response. Adding it, on a finer grid, moved 34 structures' free energies by 0.3 kJ/mol on average (0.4% of a typical barrier), and by at most 3.", "separate_reactants": {"about": "The zero of every level is the cluster alone at 1 mol/L, and the etchant together with its waters at 1 mol/L, each in the continuum. The etchant's waters are arranged as in a further search, for forms with fewer hydrogen bonds, whose softer vibrations lower the free energy. ", "cluster": {"centre": "Si4", "centre's_charge": 1.84, "centre's_neighbours": [{"atoms": "Si4–O7", "group": "O(Si), which leaves", "length_ang": 1.638, "bond_order": 0.71, "charge": -1.02, "hydrogen_bonds_accepted": 0}, {"atoms": "Si4–C2", "group": "CH(C)(C)", "length_ang": 1.859, "bond_order": 0.76, "charge": -0.56, "angle_from_the_leaving_atom": 111}, {"atoms": "Si4–O5", "group": "OH", "length_ang": 1.645, "bond_order": 0.76, "charge": -0.91, "hydrogen_bonds_accepted": 0, "angle_from_the_leaving_atom": 111}, {"atoms": "Si4–O6", "group": "OH", "length_ang": 1.65, "bond_order": 0.75, "charge": -0.91, "hydrogen_bonds_accepted": 0, "angle_from_the_leaving_atom": 107}], "highest_filled_eV": -10.158, "lowest_empty_eV": 0.814}, "etchant_with_its_waters": {"molecules": "HF₂⁻ + 3 H₂O", "highest_filled_eV": -11.33, "imaginary_modes_counted_as_real_per_cm": ["52i"]}}, "mechanism": "associative: the centre takes a new group, and the bond breaks afterwards", "lowest_path_found": [{"point": "the reactants' complex", "molecules": "Si₂C₃H₁₂O₃ + HF₂⁻ + 3 H₂O", "free_energy_at_25_C_kJ_per_mol": {"ωB97M-V": 25.9, "PBE0-D3(BJ)": 18.3, "r²SCAN-D4": 14.0, "LC-ωPBE-D3(BJ)": 28.1, "ωB97M-V in C-PCM": 16.5}, "energy_without_thermal_terms_by_ωB97M-V_kJ_per_mol": -50.7, "centre": "Si4", "centre's_charge": 1.81, "centre's_neighbours": [{"atoms": "Si4–O7", "group": "O(Si), which leaves", "length_ang": 1.642, "bond_order": 0.71, "charge": -1.01, "hydrogen_bonds_accepted": 0}, {"atoms": "Si4–C2", "group": "CH(C)(C)", "length_ang": 1.861, "bond_order": 0.76, "charge": -0.55, "angle_from_the_leaving_atom": 109}, {"atoms": "Si4–O5", "group": "OH", "length_ang": 1.637, "bond_order": 0.79, "charge": -0.94, "hydrogen_bonds_accepted": 0, "angle_from_the_leaving_atom": 111}, {"atoms": "Si4–O6", "group": "OH", "length_ang": 1.65, "bond_order": 0.74, "charge": -0.91, "hydrogen_bonds_accepted": 1, "angle_from_the_leaving_atom": 104}]}, {"point": "saddle 1", "what": "Between the two ends of its descents, Si4–F9 forms.", "unstable_mode_per_cm": "142i", "that_mode_mostly_changes": ["Si4–F9"], "free_energy_at_25_C_kJ_per_mol": {"ωB97M-V": 72.1, "PBE0-D3(BJ)": 74.8, "r²SCAN-D4": 61.3, "LC-ωPBE-D3(BJ)": 82.2, "ωB97M-V in C-PCM": 68.1}, "energy_without_thermal_terms_by_ωB97M-V_kJ_per_mol": -18.6, "centre": "Si4", "centre's_charge": 1.78, "centre's_neighbours": [{"atoms": "Si4–O7", "group": "O(Si), which leaves", "length_ang": 1.687, "bond_order": 0.63, "charge": -1.03, "hydrogen_bonds_accepted": 0}, {"atoms": "Si4–C2", "group": "CH(C)(C)", "length_ang": 1.877, "bond_order": 0.75, "charge": -0.53, "angle_from_the_leaving_atom": 104}, {"atoms": "Si4–O5", "group": "OH", "length_ang": 1.68, "bond_order": 0.7, "charge": -0.87, "hydrogen_bonds_accepted": 1, "angle_from_the_leaving_atom": 95}, {"atoms": "Si4–O6", "group": "OH", "length_ang": 1.674, "bond_order": 0.71, "charge": -0.87, "hydrogen_bonds_accepted": 1, "angle_from_the_leaving_atom": 95}, {"atoms": "Si4–F9", "group": "F", "length_ang": 2.2, "bond_order": 0.22, "charge": -0.7, "hydrogen_bonds_accepted": 1, "angle_from_the_leaving_atom": 170}]}, {"point": "intermediate 1", "what": "an adduct", "molecules": "Si₂C₃H₁₂O₃F⁻ + HF + 3 H₂O", "free_energy_at_25_C_kJ_per_mol": {"ωB97M-V": 60.4, "PBE0-D3(BJ)": 62.9, "r²SCAN-D4": 51.2, "LC-ωPBE-D3(BJ)": 68.9, "ωB97M-V in C-PCM": 57.3}, "energy_without_thermal_terms_by_ωB97M-V_kJ_per_mol": -27.4, "centre": "Si4", "centre's_charge": 1.78, "centre's_neighbours": [{"atoms": "Si4–O7", "group": "O(Si), which leaves", "length_ang": 1.732, "bond_order": 0.57, "charge": -1.04, "hydrogen_bonds_accepted": 0}, {"atoms": "Si4–C2", "group": "CH(C)(C)", "length_ang": 1.895, "bond_order": 0.74, "charge": -0.52, "angle_from_the_leaving_atom": 98}, {"atoms": "Si4–O5", "group": "OH", "length_ang": 1.705, "bond_order": 0.67, "charge": -0.87, "hydrogen_bonds_accepted": 1, "angle_from_the_leaving_atom": 91}, {"atoms": "Si4–O6", "group": "OH", "length_ang": 1.703, "bond_order": 0.67, "charge": -0.87, "hydrogen_bonds_accepted": 1, "angle_from_the_leaving_atom": 89}, {"atoms": "Si4–F9", "group": "F", "length_ang": 1.849, "bond_order": 0.4, "charge": -0.65, "hydrogen_bonds_accepted": 1, "angle_from_the_leaving_atom": 172}]}, {"point": "saddle 2", "what": "Between the two ends of its descents, Si4–O7 breaks and H26 moves from F10 to O7.", "unstable_mode_per_cm": "125i", "that_mode_mostly_changes": ["F10–H26", "O7–H26"], "free_energy_at_25_C_kJ_per_mol": {"ωB97M-V": 62.7, "PBE0-D3(BJ)": 69.0, "r²SCAN-D4": 54.9, "LC-ωPBE-D3(BJ)": 73.2, "ωB97M-V in C-PCM": 62.7}, "energy_without_thermal_terms_by_ωB97M-V_kJ_per_mol": -22.5, "centre": "Si4", "centre's_charge": 1.8, "centre's_neighbours": [{"atoms": "Si4–O7", "group": "OH(Si), which leaves", "length_ang": 1.944, "bond_order": 0.38, "charge": -0.91, "hydrogen_bonds_accepted": 0}, {"atoms": "Si4–C2", "group": "CH(C)(C)", "length_ang": 1.888, "bond_order": 0.74, "charge": -0.54, "angle_from_the_leaving_atom": 91}, {"atoms": "Si4–O5", "group": "OH", "length_ang": 1.675, "bond_order": 0.72, "charge": -0.9, "hydrogen_bonds_accepted": 0, "angle_from_the_leaving_atom": 85}, {"atoms": "Si4–O6", "group": "OH", "length_ang": 1.684, "bond_order": 0.7, "charge": -0.87, "hydrogen_bonds_accepted": 1, "angle_from_the_leaving_atom": 87}, {"atoms": "Si4–F9", "group": "F", "length_ang": 1.731, "bond_order": 0.48, "charge": -0.62, "hydrogen_bonds_accepted": 1, "angle_from_the_leaving_atom": 173}], "other_changing_bonds": [{"atoms": "O7–H26", "length_ang": 1.164, "bond_order": 0.46}, {"atoms": "F10–H26", "length_ang": 1.18, "bond_order": 0.37}]}, {"point": "the products' complex", "molecules": "SiC₃H₉O₂F + SiH₄O + F⁻ + 3 H₂O", "free_energy_at_25_C_kJ_per_mol": {"ωB97M-V": 26.8, "PBE0-D3(BJ)": 21.6, "r²SCAN-D4": 14.3, "LC-ωPBE-D3(BJ)": 33.5, "ωB97M-V in C-PCM": 23.3}, "energy_without_thermal_terms_by_ωB97M-V_kJ_per_mol": -54.3, "centre": "Si4", "centre's_charge": 1.87, "centre's_neighbours": [{"atoms": "Si4–O7", "group": "OH(Si), which leaves", "length_ang": 3.606, "bond_order": 0, "charge": -0.92, "hydrogen_bonds_accepted": 1}, {"atoms": "Si4–C2", "group": "CH(C)(C)", "length_ang": 1.857, "bond_order": 0.76, "charge": -0.56}, {"atoms": "Si4–O5", "group": "OH", "length_ang": 1.634, "bond_order": 0.78, "charge": -0.91, "hydrogen_bonds_accepted": 1}, {"atoms": "Si4–O6", "group": "OH", "length_ang": 1.632, "bond_order": 0.79, "charge": -0.93, "hydrogen_bonds_accepted": 0}, {"atoms": "Si4–F9", "group": "F", "length_ang": 1.628, "bond_order": 0.61, "charge": -0.59, "hydrogen_bonds_accepted": 0}]}], "barrier": {"at_25_C_kJ_per_mol": {"ωB97M-V": 72.1, "PBE0-D3(BJ)": 74.8, "r²SCAN-D4": 61.3, "LC-ωPBE-D3(BJ)": 82.2, "ωB97M-V in C-PCM": 68.1}, "range_over_the_methods_kJ_per_mol": 20.9, "that_range_as_percent_of_ωB97M-V's_barrier": 29, "by_ωB97M-V_it_runs": "from the separate reactants to saddle 1", "its_parts_by_ωB97M-V_kJ_per_mol": {"energy_in_a_vacuum": -102.4, "the_continuum": 83.8, "zero_point_energy": 20.6, "thermal_enthalpy": -10.9, "minus_T_times_entropy": 81.0}, "the_same_rise_by_the_structures'_B3LYP-D4_kJ_per_mol": 81.1}, "rates": [{"celsius": 25, "barrier_by_ωB97M-V_kJ_per_mol": 72.1, "log10_of_the_rate_per_second_with_1_mol_per_L_of_etchant": {"ωB97M-V": 0.2, "PBE0-D3(BJ)": -0.3, "r²SCAN-D4": 2.1, "LC-ωPBE-D3(BJ)": -1.6, "ωB97M-V in C-PCM": 0.9}, "log10_of_the_dilute_rate_constant_from_the_separate_reactants_by_ωB97M-V_L_per_mol_s": 0.2}, {"celsius": 80, "barrier_by_ωB97M-V_kJ_per_mol": 86.1, "log10_of_the_rate_per_second_with_1_mol_per_L_of_etchant": {"ωB97M-V": 0.1, "PBE0-D3(BJ)": -0.3, "r²SCAN-D4": 1.7, "LC-ωPBE-D3(BJ)": -1.4, "ωB97M-V in C-PCM": 0.7}}], "net_reaction": {"about": "That bond's reaction with the neutral reagent, between separate molecules in the continuum with no explicit water, each at 1 mol/L but for water, which is pure. Against eight measured equilibria, ωB97M-V's net reactions are 28 kJ/mol (109%) too favourable for the four in which HF replaces a borate's OH, and 6 (47%) off on average for the rest. Against the NBS tables (Wagman et al., J. Phys. Chem. Ref. Data 11, Suppl. 2, 1982), ωB97M-V in SMD hydrates a lone HF 14 kJ/mol (43%) too weakly, and a water 4 kJ/mol (16%) too strongly, which by itself makes the side with HF too high.", "smiles": "CC(C)[Si](O)(O)O[SiH3] + F >> CC(C)[Si](O)(O)F + O[SiH3]", "free_energy_at_25_C_kJ_per_mol": {"ωB97M-V": -31.7, "PBE0-D3(BJ)": -29.5, "r²SCAN-D4": -34.6, "LC-ωPBE-D3(BJ)": -27.9, "CCSD(T)": -30.0, "ωB97M-V in C-PCM": -28.6}, "energy_without_thermal_terms_by_ωB97M-V_kJ_per_mol": -26.2}, "other_saddles_or_held_points": {"about": "These are the structures' own B3LYP-D4 energies, with no thermal terms, above the reactants' complex. None is on the paths above.", "list": [{"between": ["the products' complex", "an adduct"], "is_a_saddle": true, "energy_kJ_per_mol": 49.1, "changing_bonds_ang": ["Si–O 2.17"]}, {"between": ["intermediate 1", "a side reaction's product"], "is_a_saddle": true, "energy_kJ_per_mol": 70.2, "changing_bonds_ang": ["Si–O 2.43"]}, {"between": ["the reactants' complex", "an adduct"], "is_a_saddle": true, "energy_kJ_per_mol": 73.4, "changing_bonds_ang": ["Si–F 2.37", "O–H 1.36", "F–H 1.04"]}]}, "starts_in_the_search": 9968, "series": ["Si(OH)₂R–OSiH₃, in which what changes is the group R on the centre", "Si(CH(CH₃)₂)(OH)₂–OSiH₃ with each etchant"], "structures_ang": {"the separate cluster": ["C 0.489 1.244 1.410", "C -0.796 0.707 0.752", "C -1.245 1.603 -0.417", "Si -0.623 -1.065 0.216", "O -0.249 -1.964 1.542", "O -2.016 -1.709 -0.389", "O 0.529 -1.221 -0.938", "Si 2.057 -0.969 -1.486", "H 1.330 1.260 0.697", "H 0.796 0.638 2.276", "H 0.341 2.280 1.758", "H -1.598 0.706 1.514", "H -1.399 2.640 -0.074", "H -2.189 1.257 -0.868", "H -0.483 1.630 -1.214", "H -0.163 -2.925 1.452", "H -2.326 -1.414 -1.258", "H 3.034 -1.170 -0.388", "H 2.326 -1.938 -2.574", "H 2.184 0.412 -2.010"], "the reactants' complex": ["C 1.934 -0.872 2.762", "C 1.716 0.362 1.868", "C 1.282 1.588 2.692", "Si 0.544 0.011 0.465", "O -0.912 -0.417 1.079", "O 0.395 1.284 -0.574", "O 1.170 -1.188 -0.466", "Si 0.976 -2.629 -1.223", "F -1.273 3.174 -0.028", "F -3.376 2.394 -0.473", "O 0.090 0.641 -3.214", "O -2.138 -0.931 -3.042", "O -3.040 -0.292 -0.515", "H 1.002 -1.160 3.277", "H 2.688 -0.664 3.540", "H 2.280 -1.744 2.185", "H 2.679 0.603 1.378", "H 0.318 1.408 3.197", "H 2.025 1.817 3.475", "H 1.168 2.488 2.067", "H -1.715 -0.399 0.481", "H -0.225 2.032 -0.341", "H 1.894 -3.625 -0.619", "H 1.303 -2.474 -2.660", "H -0.422 -3.106 -1.087", "H -3.222 0.674 -0.546", "H 0.887 0.162 -3.485", "H 0.249 0.892 -2.271", "H -1.296 -0.418 -3.143", "H -1.878 -1.863 -3.095", "H -2.365 2.782 -0.256", "H -2.739 -0.530 -1.426"], "saddle 1": ["C 2.560 1.665 -1.302", "C 2.093 0.240 -0.961", "C 2.181 -0.677 -2.194", "Si 0.371 0.212 -0.214", "O -0.695 -0.962 -0.769", "O 0.223 0.807 1.343", "O -0.421 1.508 -0.949", "Si -1.453 1.732 -2.192", "F 1.065 -1.535 0.928", "F -1.081 -1.065 4.327", "O -2.249 0.875 2.625", "O -2.930 -1.256 0.917", "O -0.853 -2.410 2.371", "H 1.954 2.105 -2.110", "H 2.495 2.341 -0.434", "H 3.610 1.658 -1.641", "H 2.770 -0.161 -0.189", "H 1.491 -0.347 -2.988", "H 3.200 -0.666 -2.619", "H 1.931 -1.721 -1.951", "H -0.387 -1.852 -0.535", "H 0.646 0.208 1.979", "H -1.001 1.025 -3.419", "H -1.521 3.186 -2.484", "H -2.822 1.256 -1.859", "H -0.066 -2.094 1.821", "H -1.973 0.308 3.371", "H -1.412 0.987 2.119", "H -2.285 -1.085 0.197", "H -2.845 -0.465 1.497", "H -0.951 -1.670 3.474", "H -1.647 -2.147 1.843"], "intermediate 1": ["C 3.072 1.081 0.364", "C 2.316 0.048 -0.492", "C 2.505 0.340 -1.987", "Si 0.514 -0.079 0.078", "O -0.477 -1.330 -0.523", "O -0.044 0.877 1.372", "O -0.183 1.060 -1.025", "Si -0.989 1.126 -2.427", "F 1.039 -1.286 1.377", "F -3.232 -2.405 2.099", "O -0.645 -2.426 3.182", "O -3.076 -0.964 0.202", "O -2.680 1.506 1.217", "H 2.652 2.093 0.231", "H 3.027 0.844 1.439", "H 4.138 1.131 0.078", "H 2.763 -0.940 -0.290", "H 1.967 -0.381 -2.623", "H 2.146 1.348 -2.252", "H 3.573 0.291 -2.262", "H -0.293 -2.184 -0.103", "H 0.167 0.497 2.237", "H -0.619 0.034 -3.368", "H -0.694 2.420 -3.099", "H -2.463 1.055 -2.222", "H -1.699 1.372 1.278", "H -1.538 -2.413 2.787", "H -0.060 -2.015 2.509", "H -3.049 -0.028 0.544", "H -2.162 -1.115 -0.155", "H -3.178 -1.770 1.266", "H -2.799 2.216 0.569"], "saddle 2": ["C -2.008 -1.169 -1.590", "C -0.767 -1.126 -0.687", "C -1.163 -1.162 0.800", "Si 0.425 0.293 -1.046", "O 1.289 0.257 -2.481", "O 0.763 1.442 0.138", "O 1.907 -0.745 -0.333", "Si 2.894 -1.776 -1.186", "F -0.745 1.384 -1.707", "F 2.431 -0.086 1.849", "O -1.034 2.360 1.964", "O -2.893 2.337 -0.199", "O 0.527 0.644 3.690", "H -2.579 -2.097 -1.415", "H -2.685 -0.323 -1.390", "H -1.744 -1.138 -2.659", "H -0.184 -2.041 -0.891", "H -1.789 -2.044 1.017", "H -1.745 -0.270 1.081", "H -0.286 -1.206 1.463", "H 0.846 0.699 -3.219", "H 1.454 1.208 0.781", "H 2.087 -2.624 -2.090", "H 3.925 -1.047 -1.961", "H 3.573 -2.633 -0.181", "H 2.192 -0.488 0.766", "H -0.809 3.277 2.181", "H -0.395 2.098 1.254", "H -2.404 2.398 0.648", "H -2.216 1.986 -0.811", "H -0.062 1.237 3.180", "H 1.198 0.354 3.035"], "the products' complex": ["C -0.819 2.470 -1.881", "C -1.339 1.144 -1.296", "C -2.758 0.819 -1.795", "Si -1.223 1.102 0.557", "O 0.324 1.362 1.013", "O -1.857 -0.225 1.264", "O -0.346 -2.383 0.858", "Si -0.001 -2.926 -0.664", "F -2.138 2.306 1.159", "F 1.500 -2.093 2.488", "O 1.158 0.329 3.274", "O 2.420 0.663 -0.651", "O 3.375 -1.664 0.634", "H 0.214 2.686 -1.565", "H -1.451 3.319 -1.570", "H -0.832 2.436 -2.984", "H -0.663 0.335 -1.634", "H -2.784 0.796 -2.897", "H -3.484 1.580 -1.464", "H -3.108 -0.160 -1.430", "H 0.646 1.014 1.904", "H -1.351 -1.073 1.142", "H -1.296 -3.233 -1.316", "H 0.710 -1.899 -1.466", "H 0.837 -4.151 -0.610", "H 0.418 -2.280 1.537", "H 2.017 0.679 3.553", "H 1.327 -0.625 3.011", "H 3.062 1.387 -0.617", "H 1.674 0.962 -0.081", "H 3.058 -0.852 0.182", "H 2.709 -1.828 1.344"]}, "run_times": ["search by a learned potential (OrbMol-v2) plus a model of solvation (32 atoms): 695 s on 32 vCPUs (AMD EPYC).", "convergence of saddles, with the descents to their ends, by B3LYP-D4 in C-PCM water, in PySCF, 6 runs (32 atoms): 469 to 724 s each on 16 vCPUs (AMD EPYC).", "relaxation of the lowest candidates by B3LYP-D4 in C-PCM water, in PySCF, 3 runs (32 atoms): 495 to 579 s each on 16 vCPUs (AMD EPYC, Intel Xeon).", "vibrations by B3LYP-D4 in C-PCM water, in PySCF, 5 runs (32 atoms): 607 to 979 s each on 32 vCPUs (AMD EPYC).", "search by a learned potential (OrbMol-v2) plus a model of solvation, 3 runs (12 to 20 atoms): 83 to 364 s each on 16 vCPUs (AMD EPYC, Intel Xeon).", "relaxation of the lowest candidates by B3LYP-D4 in C-PCM water, in PySCF (20 atoms): 203 s on 8 vCPUs (Intel Xeon).", "vibrations by B3LYP-D4 in C-PCM water, in PySCF, 2 runs (16 to 20 atoms): 126 to 254 s each on 16 vCPUs (AMD EPYC, Intel Xeon).", "relaxation of the lowest candidates by B3LYP-D4 in C-PCM water, in PySCF, 4 runs (2 to 16 atoms): 12 to 178 s each on 4 vCPUs (AMD EPYC).", "vibrations by B3LYP-D4 in C-PCM water, in PySCF, 3 runs (2 to 12 atoms): 7 to 189 s each on 4 vCPUs (AMD EPYC).", "search by a learned potential (OrbMol-v2) plus a model of solvation, 2 runs (2 to 6 atoms): 11 to 18 s each on 4 vCPUs (AMD EPYC).", "def2-TZVPD single points in PySCF, in four functionals in SMD water, and in ωB97M-V also in C-PCM and a vacuum, 5 runs (32 atoms): 690 to 995 s each on 8 vCPUs (AMD EPYC, Intel Xeon).", "def2-TZVPD single points in PySCF, in four functionals in SMD water, and in ωB97M-V also in C-PCM and a vacuum, 5 runs (2 to 20 atoms): 11 to 380 s each on 4 vCPUs (AMD EPYC, Intel Xeon)."]}